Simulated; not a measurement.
{"formula": "ZnPtTeO6", "space_group": "P-31c", "property": "refractive index and optical absorption", "method": {"name": "r²SCAN by independent particles, moved to HSE06's gap, without excitons, local fields, phonons or spin–orbit coupling", "program": "dft", "known_error": "In our tests on 54 crystals with direct gaps over 1.2 eV, it missed the refractive index measured below the gap by 3% on average, while Abbe numbers were about a quarter too high, and absorption near the edge was often only half the measured."}, "notes": ["If p, d or f levels of Pt and Te form a band edge, spin–orbit coupling mixes them, which can brighten a weak or forbidden transition, though not one that parity forbids.", "If this gap lies between the filled and the empty d levels of Pt, excitations within that shell can absorb light far below it.", "The onsets share the error of HSE06's gap. We have no test on such crystals, and in our tests on nine compounds of Pd, Pt or Ir without moments, none an oxide, fluoride or chloride, HSE06 missed the measured gap by 0.3 eV on average, either way.", "Coordinates of k are in the reciprocal axes of the conventional cell.", "The remaining notes are on the crystal's structure and ground state.", "The gap of an oxide of Zn, Cd, In or tetravalent Sn in r²SCAN is often half the real one."], "caution": "Some of these results are doubtful; see the notes after them.", "structure": {"cell": {"a": 5.136, "c": 8.893}, "sites": [["Zn", "2b", 0, 0, 0], ["Pt", "2c", "1/3", "2/3", 0.25], ["Te", "2d", "2/3", "1/3", 0.25], ["O", "12i", 0.0091, 0.3541, 0.6317]], "relaxed_in": "r²SCAN", "starting_structure": "a calculated one from the Alexandria database"}, "values": {"refractive_index_at_long_wavelengths": 2.21, "electronic_permittivity": 4.89, "refractive_index_at_589_nm": 2.28, "refractive_index_at_589_nm_by_polarisation": {"across c": 2.36, "along c": 2.12}, "birefringence_at_long_wavelengths": 0.212, "birefringence_at_589_nm": 0.236, "abbe_number": 24, "onset_of_direct_absorption_at_1_per_μm_eV": 4.04, "onset_above_band_gap_eV": 0.72, "onset_of_direct_absorption_at_10_per_μm_eV": 4.36, "direct_absorption_at_589_nm_per_μm": 0, "efficiency_of_an_ideal_solar_cell_0.5_μm_thick_by_direct_absorption_percent": 0.0}, "ground_state": {"method": "r²SCAN", "program": "dft", "energy_above_hull_meV_per_atom": 9, "magnetic_order": "none"}, "notes_on_the_results": {"notes": ["Every transition is moved up by 1.33 eV, which makes the least direct gap 3.79 eV, as in HSE06. The band gap in HSE06 is 3.31 eV, and without phonons nothing is absorbed between the two.", "The transition across r²SCAN's least direct gap, at a point near k = (0.22, 0.22, 0.42), is forbidden or nearly so: its Kane energy 2|p|²/m is under 0.01 eV. The first transition at that point whose mean Kane energy is 1 eV or more lies 1.25 eV higher.", "Up to 11 eV, the mean ε₂, smoothed, has peaks of 5.8 at 6.3 eV and 6.9 at 7.4 eV.", "Spin–orbit coupling, which is left out, narrows the least direct gap by 0.13 eV, and may move the onsets by as much.", "The remaining notes are on the crystal's structure and ground state.", "The crystal lies 9 meV per atom above another structure of this formula, one built by analogy with a form of NiPtTeO₆, in space group P4_2nm."]}, "run_times": {"this_property": ["HSE06 single point with band energies (18 atoms, 48 k-points, bands at 5 k-points): 22 s on 16 vCPUs (AMD EPYC).", "r²SCAN single point with independent-particle optics, 2 runs (18 atoms, 96 k-points): 21 s (1 k-point for the optics, 35 empty bands) and 5.7 min (58 empty bands) on 4 vCPUs (AMD EPYC).", "Together these used 30 vCPU-minutes."]}}